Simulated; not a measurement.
{"formula": "La3Au3Bi4", "space_group": "I-43d", "property": "core-level binding energy in X-ray photoemission", "of": {"line": "Bi 4f7/2"}, "method": {"name": "HSE06 without the valence electrons' spin–orbit coupling, with a core electron taken out of one atom in a supercell of 40 atoms, and the valence electrons relaxed (ΔSCF)", "program": "dft", "known_error": "In our tests without moments, this calculation in HSE06 put 15 measured lines of elements past Ti too low by 0.4 to 2.8 eV, so only differences between one element's crystals should be set against measurements."}, "notes": ["The hole leaves the supercell charged. The DFT code adds 0.07 eV for its periodic images, with the electrons' permittivity of 28.4 that it gives in r²SCAN.", "Counted from the valence band's top, an energy tells as much of that top as of the atom's charge, and a spectrum that is counted from the Fermi level would lie higher.", "If the valence band's top is mainly of the p states of Bi, spin–orbit coupling would raise it, and the energy with it, by tenths of an eV.", "The energies are the calculation's own, with no measured line to set their scale. In the supercell, the DFT code's search for a lower state of the electrons was off. Satellites, vibrations and surfaces are left out.", "The remaining notes are on the crystal's structure and ground state.", "The ground state's band edges weren't searched for again with spin–orbit coupling, so its gap with that may be too wide. The ground state's two gaps alone don't show whether spin–orbit coupling has inverted the bands.", "Without spin–orbit coupling, the gap in r²SCAN+rVV10 of a compound of Pb, Bi or Po can be far wider than the real one, as it is in PbTe and Bi₂Te₃.", "With spin–orbit coupling a gap in r²SCAN+rVV10 is usually too narrow, unless the bands are inverted, so it needn't be nearer the real one than the gap without."], "structure": {"cell": {"a": 10.334}, "sites": [["La", "12a", 0.375, 0, 0.25], ["Au", "12b", 0.875, 0, 0.25], ["Bi", "16c", 0.0874, 0.0874, 0.0874]], "relaxed_in": "r²SCAN+rVV10", "starting_structure": "a calculated one from the Materials Project"}, "values": {"binding_energy_from_the_valence_band_top_eV": 154.98, "counted_from": "the valence band's top"}, "ground_state": {"method": "r²SCAN+rVV10", "program": "dft", "energy_above_hull_meV_per_atom": 0, "magnetic_order": "none"}, "notes_on_the_results": {"notes": ["The same calculation in plain r²SCAN gives 156.33 eV. Part of that difference is the core's own, and alike in all of the element's crystals."]}, "run_times": {"this_property": ["HSE06 single point (20 atoms, 16 k-points): 62 s on 16 vCPUs (AMD EPYC).", "r²SCAN DFPT permittivity and Born charges with their ground state (20 atoms, 4×4×4 k-mesh, 6×6×6 k-mesh for the density and further k-points of its own for the field's response): 3.4 min on 16 vCPUs (AMD EPYC).", "pydefect, image-charge correction: 3 s on 4 vCPUs (AMD EPYC).", "HSE06 ΔSCF core-level binding energy from a ground state and a spin-polarised core-hole run (40 atoms, 2×2×2 k-mesh): 32 min on 32 vCPUs (AMD EPYC).", "r²SCAN+rVV10 single point (20 atoms, 16 k-points): 17 s on 4 vCPUs (AMD EPYC).", "r²SCAN single point (20 atoms, 16 k-points): 15 s on 4 vCPUs (AMD EPYC).", "r²SCAN ΔSCF core-level binding energy from a ground state and a spin-polarised core-hole run (40 atoms, 2×2×2 k-mesh): 69 s on 16 vCPUs (AMD EPYC).", "Together these used 19 vCPU-hours."]}}